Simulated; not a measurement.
{"formula": "La2ZnFeO6", "space_group": "R-3", "property": "lattice thermal conductivity", "of": {"temperature_K": 300}, "method": {"name": "the phonons' Boltzmann equation with three-phonon, four-phonon and isotope scattering but none by electrons or spins, and wave-like tunnelling between branches, on forces from r²SCAN+U", "program": "The DFT code, phono3py 4.13 and FourPhonon 1.3, with our own scripts for the force constants", "known_error": "In our test on six metals, against the lattice's part in published calculations that have the electrons' scattering, three came within 15% and three were about 2 to 4 times too high, and four carbides and nitrides that we checked for their high values were 4 to 9 times too high."}, "notes": ["The crystal is taken as perfectly ordered, and any mixing of its elements on one kind of site, as in a solid solution, would usually lower the conductivity, and greatly if their masses differ widely.", "The conductivity is a mean over directions, for the perfect lattice as it is at 0 K, whether or not that survives to this temperature.", "The force constants were fitted to the forces in 142 randomly displaced supercells, without the long-range forces of Born charges, which need a gap.", "The forces are those of the ferromagnetic state that was calculated, at 0 K. Heat that the spins carry is left out, and so is their scattering of phonons. That scattering would lower the lattice's part, above all where the spins are disordered.", "The strongest bonds set the cubic forces' share, which says little of a loosely held atom.", "The carriers' medians are weighted by the heat that each mode carries, and that of the free path needn't be the product of the other two. These medians follow whichever modes still carry the heat, so more scattering can raise them.", "Branches are counted from the lowest at each wavevector.", "The phonons' mesh has 1,215 wavevectors, and a listed mode's share of the heat is that of all its equivalent wavevectors together. The modes nearest Γ also stand for the longer waves that the mesh misses, so their shares, and those of the lowest frequencies, depend on the mesh. The four-phonon rates are sampled at random, so the lifetime and share of a mode that is scattered mostly that way can be far off.", "Tunnelling between branches is in the conductivity, and is left out of the shares of the heat and of the medians.", "The heat capacity and the diffusivity too are the vibrations' alone.", "The supercells' electrons are smeared by 0.2 eV, which weakens any anomaly that comes from the Fermi surface.", "Wavevectors q are in the reciprocal axes of the conventional cell.", "The remaining notes are on the crystal's structure and ground state.", "r²SCAN+U can choose the wrong magnetic order, or give one to a crystal that really has none."], "caution": "Some of these results are doubtful; see the notes after them.", "values": {"conductivity_W_per_m_K": 1.8, "conductivity_by_axis_W_per_m_K": {"a": 1.8, "b": 1.8, "c": 1.9}, "isotopically_pure_conductivity_W_per_m_K": 1.8, "conductivity_in_100_nm_grains_W_per_m_K": 1.8, "conductivity_by_axis_within_one_100_nm_grain_W_per_m_K": {"a": 1.7, "b": 1.7, "c": 1.9}, "frequency_below_which_heat_is_carried_in_100_nm_grains_cm-1": {"50%": 198, "90%": 457}, "percent_of_heat_by_the_lowest_three_branches_in_100_nm_grains": 26, "lattice_thermal_diffusivity_mm2_per_s": 0.63, "isochoric_heat_capacity_MJ_per_m3_K": 2.9, "heat_carriers": {"median_free_path_nm": 0.91, "median_speed_km_per_s": 2.3, "median_lifetime_ps": 0.42, "percent_of_heat_capacity_that_carries_half_the_heat": 13}, "frequency_below_which_heat_is_carried_cm-1": {"50%": 197, "90%": 456}, "percent_of_heat_by_frequency_cm-1": {"0 to 100": 34, "100 to 200": 17, "200 to 300": 12, "300 to 400": 18, "400 to 500": 14, "500 to 600": 5}, "percent_of_heat_by_branch": {"1": 11, "2": 13, "3": 3, "4": 3, "5": 5, "6": 3, "7 to 30": 61}, "modes_that_carry_the_most_heat": [{"branch": 1, "at": "q = (1/9, 0, 1/5)", "equivalent_wavevectors": 6, "frequency_cm-1": 27, "speed_km_per_s": 3.0, "lifetime_ps": 4.5, "percent_of_heat": 1.0}, {"branch": 2, "at": "q = (1/9, 0, 1/5)", "equivalent_wavevectors": 6, "frequency_cm-1": 29, "speed_km_per_s": 3.2, "lifetime_ps": 3.4, "percent_of_heat": 0.9}, {"branch": 2, "at": "q = (0, 1/9, 1/5)", "equivalent_wavevectors": 6, "frequency_cm-1": 29, "speed_km_per_s": 3.2, "lifetime_ps": 3.0, "percent_of_heat": 0.8}, {"branch": 4, "at": "q = (1/9, 0, 0)", "equivalent_wavevectors": 6, "frequency_cm-1": 45, "speed_km_per_s": 5.4, "lifetime_ps": 0.72, "percent_of_heat": 0.7}, {"branch": 2, "at": "q = (1/9, 0, 0)", "equivalent_wavevectors": 6, "frequency_cm-1": 22, "speed_km_per_s": 2.9, "lifetime_ps": 2.4, "percent_of_heat": 0.6}, {"branch": 2, "at": "q = (1/9, 0, 2/5)", "equivalent_wavevectors": 6, "frequency_cm-1": 42, "speed_km_per_s": 3.1, "lifetime_ps": 3.0, "percent_of_heat": 0.6}, {"branch": 4, "at": "q = (0, 1/9, 1/5)", "equivalent_wavevectors": 6, "frequency_cm-1": 53, "speed_km_per_s": 5.4, "lifetime_ps": 0.66, "percent_of_heat": 0.5}, {"branch": 1, "at": "q = (1/9, 0, 0)", "equivalent_wavevectors": 6, "frequency_cm-1": 21, "speed_km_per_s": 3.2, "lifetime_ps": 1.4, "percent_of_heat": 0.5}], "heat_capacity_weighted_anharmonic_linewidth_percent_of_frequency": 7.1, "cubic_forces_at_classical_thermal_displacements_percent_of_harmonic": 17, "four_phonon_percent_of_heat_carrying_phonons_scattering": 20, "tunnelling_percent_of_conductivity": 39}, "structure": {"cell": {"a": 5.579, "c": 13.341}, "sites": [["La", "6c", 0, 0, 0.2502], ["Zn", "3a", 0, 0, 0], ["Fe", "3b", 0, 0, 0.5], ["O", "18f", 0.0097, 0.4394, 0.2489]], "relaxed_in": "r²SCAN+U (U = 2.5 eV on Fe)", "starting_structure": "a calculated one from the Materials Project"}, "ground_state": {"method": "r²SCAN+U", "program": "dft", "energy_above_hull_meV_per_atom": 24, "magnetic_order": "ferromagnetic"}, "notes_on_the_results": {"notes": ["In r²SCAN+U the crystal has no gap, or one of under 0.1 eV. Heat that electrons carry, which is most of a good metal's, is left out, and so is their scattering of phonons. In our test, InAs, InSb and black phosphorus, whose calculated gaps are under 0.1 eV, came within 13% of their measured conductivities. Cu, TiC and θ-TaN came within 15% of the lattice's part in published calculations that have that scattering, but W was 4 times as high. Al was about 2 to 3.5 times as high as published even without it. TiN, HfN, TaC and NbC, which were checked for their high values, were 4 to 9 times as high as published lattice parts.", "The conductivity would be 22% higher without four-phonon scattering, and 1% lower in the relaxation-time approximation.", "The grains' walls are taken to scatter every phonon. The conductivity in grains includes 0.71 W/(m K) of tunnelling, which was calculated again with the walls' scattering added to the modes' widths. The values by axis within one grain include tunnelling.", "Tunnelling isn't calculated again for the mean values without four-phonon scattering and with one isotope of each element, but is held at 0.71 W/(m K).", "By the fitted force constants, the lowest optical mode at Γ is 26 cm⁻¹, with 83% of its kinetic energy on O and 17% on La; and the lowest mode of the waves that double the cell, at q = (0, 1/2, 1), is 50 cm⁻¹, with 61% of its kinetic energy on La and 39% on O. Under 40 cm⁻¹ the fit can be off by tens of cm⁻¹, and can hide a weak instability. A mode can be low because its atoms are heavy, so these shares needn't show which atom is held most loosely.", "At 300 K its phonons are strongly damped. Heat then also shifts their frequencies, which is left out, and can change the value by a third or more.", "A separate calculation of its harmonic spectrum, by frozen waves, found no imaginary mode at its own wavevectors.", "The remaining notes are on the crystal's structure and ground state.", "The Fe ions lie on a symmetry axis and, by a rough count from the net moment, may have their d level partly filled, and no run started from a Jahn–Teller distortion that alternates from ion to ion. So r²SCAN+U could have missed a gap that needs such a distortion, or an order of the orbitals or charges.", "The crystal comes out as a metal with its U, which suits insulators: a U favours moments, and an order of charges or orbitals that would open a gap can be missed."]}, "run_times": {"this_property": ["Drawing of randomly displaced supercells: 2 s on 4 vCPUs (AMD EPYC).", "r²SCAN+U single point, 146 runs (spin-polarised): from 31 s (30 atoms, 50 k-points) to 2.3 min (50 atoms, 98 k-points) on 16 vCPUs, summing to 2.4 h.", "phono3py and FourPhonon, phonon Boltzmann transport with three-phonon scattering and randomly sampled four-phonon processes, after a fit of force constants to given forces (10 atoms, 1,215 three-phonon q-points): 5.3 min on 16 vCPUs (AMD EPYC).", "Together these used 40 vCPU-hours."]}}